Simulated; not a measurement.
{"formula": "CdSe2O5", "space_group": "C2/c", "property": "dielectric response", "method": {"name": "r²SCAN perturbation theory, at 0 K", "program": "dft", "known_error": "In our tests against measurements, in r²SCAN, electronic permittivities of main-group and closed-shell compounds were typically 4% too high (65 crystals)."}, "notes": ["The indices and the reflectance, at normal incidence, hold well below the gap and above the vibrations, and the polarisability is by Clausius and Mossotti's relation. A single permittivity is a mean over directions, and the single index and the reflectance follow from the mean electronic permittivity. The principal indices are listed lowest first, and the birefringence is their spread.", "Tensors have x along a and y in the plane of a and b, and a Born tensor is that of the atom at its site's listed position, with a row for each direction of the field. An element's sites are numbered in the structure's order.", "The listed frequencies are harmonic, at Γ and transverse, with each degenerate set given once, and a negative one is imaginary. Stability away from Γ wasn't calculated.", "The remaining notes are on the crystal's structure and ground state.", "The gap in r²SCAN is typically 20 to 30% too narrow, by our tests."], "caution": "Some of these results are doubtful; see the notes after them.", "values": {"static_permittivity": null, "electronic_permittivity": 3.55, "ionic_permittivity": null, "refractive_index": 1.88, "principal_refractive_indices": [1.748, 1.893, 2.0], "birefringence": 0.252, "reflectance_below_the_gap": 0.094, "electronic_polarisability_Å3_per_formula_unit": 13.3, "static_permittivity_tensor": null, "electronic_permittivity_tensor": [[4.0, 0, -0.02], [0, 3.58, 0], [-0.02, 0, 3.05]], "born_charges_e": [{"site": "Cd", "mean": 2.67, "tensor": [[2.56, 0, 0.38], [0, 2.98, 0], [-0.02, 0, 2.46]]}, {"site": "Se", "mean": 2.84, "tensor": [[3.69, -0.53, 0.1], [0.13, 3.07, 0.33], [0.03, 0.52, 1.77]]}, {"site": "O1", "mean": -1.97, "tensor": [[-3.92, 0, 1.61], [0, -1.05, 0], [0.38, 0, -0.94]]}, {"site": "O2", "mean": -1.74, "tensor": [[-1.85, -0.9, -1.05], [-0.85, -1.71, -0.73], [-0.32, -0.25, -1.65]]}, {"site": "O3", "mean": -1.46, "tensor": [[-1.16, 0.25, -0.05], [-0.09, -2.32, 0.64], [0.11, -0.16, -0.89]]}], "infrared_active_frequencies_cm-1": [-24, 75, 80, 101, 107, 172, 189, 209, 226, 237, 282, 327, 370, 417, 425, 473, 524, 760, 766, 846, 868], "permittivity_that_each_adds": null, "other_optical_frequencies_cm-1": [38, 58, 74, 75, 100, 122, 126, 141, 182, 192, 218, 224, 262, 268, 346, 380, 422, 429, 446, 557, 793, 794, 846, 874], "highest_polar_longitudinal_frequency_cm-1": 912}, "structure": {"cell": {"a": 8.116, "b": 11.36, "c": 6.063, "beta": 119.63}, "sites": [["Cd", "4e", 0, 0.0869, 0.25], ["Se", "8f", 0.1449, 0.3576, 0.1197], ["O", "4e", 0, 0.4149, 0.25], ["O", "8f", 0.1596, 0.0657, 0.6826], ["O", "8f", 0.2002, 0.2212, 0.2302]], "relaxed_in": "r²SCAN", "starting_structure": "a measured one from the Crystallography Open Database"}, "ground_state": {"method": "r²SCAN", "program": "dft", "energy_above_hull_meV_per_atom": 0, "magnetic_order": "none"}, "notes_on_the_results": {"notes": ["The static permittivity is too unsure to count as a result. A polar vibration, at 24i cm⁻¹, is too near zero to tell whether the crystal would distort, since for such a vibration a real frequency under 29 cm⁻¹ can't be told from an imaginary one. From the electrons and the real vibrations alone, the static permittivity would be 8.28 along b, and from 5.68 to 9.65 in the plane of a and c, with a mean of 7.87. That leaves out a polar vibration that came out imaginary or at zero, so a real crystal's value may be far higher for a field along that vibration's dipole.", "The lowest optical vibration's kinetic energy is 74% O, 14% Cd and 12% Se, and the highest one's 88% O and 12% Se.", "By site, the lowest vibration's kinetic energy is 53% O1, 19% O2, 14% Cd and 12% Se.", "The structure's symmetry forbids piezoelectricity."]}, "run_times": {"this_property": ["r²SCAN DFPT Γ-point phonons, permittivity and Born charges with their ground state (16 atoms, 45 k-points, further k-points of its own for the field's response): 36 s on 16 vCPUs (AMD EPYC)."]}}